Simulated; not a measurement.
{"formula": "YSc2GaC", "space_group": "P4/mmm", "property": "optical response and colour of a metal", "method": {"name": "r²SCAN", "program": "dft", "known_error": "In our tests on 21 metals, its reflectance near 633 nm missed the measured one by 4 percentage points in the median, but by 19 to 28 in copper, TiN and AuAl₂, and in an earlier test by 38 in VN."}, "notes": ["The spectrum is that of independent particles, without local fields or spin–orbit coupling. The free electrons' damping isn't calculated, but taken as 0.1 eV. The transitions between bands are smeared by 0.1 eV, and their lifetimes, which would smooth peaks and dips, are left out.", "A reflectance is a flat surface's at normal incidence, and the colour is that of its mirror reflection in daylight. They and ε are means over polarisations. The film is free-standing and has that mean ε, and the sunlight is AM1.5G. The sphere is far smaller than the wavelength, and a value for a range is a mean over photon energy."], "caution": "Some of these results are doubtful; see the notes after them.", "structure": {"cell": {"a": 4.506, "c": 4.808}, "sites": [["Y", "1a", 0, 0, 0], ["Sc", "2e", 0, 0.5, 0.5], ["Ga", "1c", 0.5, 0.5, 0], ["C", "1b", 0, 0, 0.5]], "relaxed_in": "r²SCAN", "starting_structure": "a calculated one from the Alexandria database"}, "values": {"unscreened_plasma_energy_of_free_electrons_eV": null, "polarisation_of_plasmon_and_onset": "none, as they are those of the mean ε", "lowest_plasmon_eV": null, "interband_onset_eV": null, "reflectance_percent": {"450 nm": 54, "550 nm": 51, "633 nm": 47, "650 nm": 46}, "permittivity_at_633_nm": {"ε1": 16, "ε2": 19}, "interband_ε2": {"0.5 eV": 23, "0.75 eV": 17, "1 eV": 15, "1.25 eV": 14, "1.5 eV": 14, "2 eV": 20, "3 eV": 12, "5 eV": 6.6}, "colour_CIELAB": {"L*": 76, "a*": -2, "b*": -3, "C*": 3}, "sunlight_absorbed_by_an_opaque_piece_percent": 53, "daylight_through_a_10_nm_film_percent": 20, "width_of_hyperbolic_range_eV": 0.0, "absorption_of_a_small_sphere_in_water_um2_per_um3": {"400 to 700 nm": 12, "700 to 1350 nm": 3.9}, "mean_interband_ε2_from_800_to_2500_nm": 16}, "ground_state": {"method": "r²SCAN", "program": "dft", "energy_above_hull_meV_per_atom": 26, "magnetic_order": "none"}, "notes_on_the_results": {"notes": ["In this method it is a semimetal, whose few free carriers depend on how the Fermi level is smeared. Their plasma energy comes out about 0.8 eV (0.9 across c and 0.6 along c), which is too rough to count as a value, and the plasmon gets none either.", "Up to 8 eV, the mean ε₂ of the transitions between bands has a local peak of 24 at 2.2 eV. It is already over 1 at 0.3 eV, the lowest energy that is looked at, so no onset is given.", "At 633 nm, by axis, ε is 13 + 15i across c and 21 + 27i along c. Depending on the polarisation, it reflects 44% across c and 54% along c, a contrast of 10 points.", "Between 0.5 and 5 eV, a small sphere of it in water absorbs with its most prominent peak at 3.08 eV, where its cross-section for each volume is 29 μm² per μm³ and ε is −2.1 + 10i for the polarisation that absorbs most. By 5 eV that cross-section has risen further, to 81. The sphere's plasmon needs ε₁ near −3.5 and a small ε₂.", "From 2.30 eV to 2.81 eV, ε₁ is negative for one polarisation and positive for another, and that is the widest of several such stretches. But to count as hyperbolic it has to be larger in size than ε₂ in both, and no such range is 0.05 eV wide. Within that stretch it comes nearest at 2.68 eV, where ε is 4.1 + 20i across c and −4.1 + 20i along c.", "The remaining notes are on the crystal's structure and ground state.", "The ground state's bands, in r²SCAN, touch or overlap only slightly, and that functional can close a real gap."]}, "run_times": {"this_property": ["r²SCAN single point with independent-particle optics (5 atoms, 588 k-points, 294-point k-mesh for the optics, 69 bands, k·p interpolation between the k-points): 25 s on 4 vCPUs (AMD EPYC)."]}}